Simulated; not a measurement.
{"formula": "Hf2ZrCu4Ge4", "space_group": "Immm", "property": "optical response and colour of a metal", "method": {"name": "r²SCAN", "program": "dft", "known_error": "In our tests on 21 metals, its reflectance near 633 nm missed the measured one by 4 percentage points in the median, but by 19 to 28 in copper, TiN and AuAl₂, and in an earlier test by 38 in VN."}, "notes": ["The spectrum is that of independent particles, without local fields or spin–orbit coupling. The free electrons' damping isn't calculated, but taken as 0.1 eV. The transitions between bands are smeared by 0.1 eV, and their lifetimes, which would smooth peaks and dips, are left out.", "A reflectance is a flat surface's at normal incidence, and the colour is that of its mirror reflection in daylight. They and ε are means over polarisations. The film is free-standing and has that mean ε, and the sunlight is AM1.5G. The sphere is far smaller than the wavelength, and a value for a range is a mean over photon energy. The dip is the lowest clear local minimum from 390 to 750 nm, and its place is only rough.", "r²SCAN puts the filled d bands of Cu too high, so any transitions from them begin too low, in a true metal by some tenths of an eV.", "The lowest plasmon is taken as the first energy at which ε₁ rises through zero with an ε₂ under 2, or under 5 if that zero is sharp. The strongest peak of energy loss can lie far higher. Over 8 eV ε₁ often grazes zero, so the plasmon can be many eV wide, and another zero could have counted. Its energy hasn't been tested against measurement."], "structure": {"cell": {"a": 3.965, "b": 6.512, "c": 13.2}, "sites": [["Hf", "4i", 0, 0, 0.3763], ["Zr", "2b", 0, 0.5, 0.5], ["Cu", "8l", 0, 0.1932, 0.1714], ["Ge", "4g", 0, 0.3015, 0], ["Ge", "4j", 0.5, 0, 0.2169]], "relaxed_in": "r²SCAN", "starting_structure": "a calculated one from the Open Quantum Materials Database"}, "values": {"unscreened_plasma_energy_of_free_electrons_eV": 3.57, "least_unscreened_plasma_energy_over_polarisations_eV": 3.28, "polarisation_of_plasmon_and_onset": "along b", "lowest_plasmon_eV": 17.23, "interband_onset_eV": null, "reflectance_percent": {"450 nm": 51, "550 nm": 50, "633 nm": 47, "650 nm": 47}, "permittivity_at_633_nm": {"ε1": 12, "ε2": 18}, "dip_in_reflectance": {"wavelength_nm": 700, "reflectance_percent": 46}, "interband_ε2": {"0.5 eV": 43, "0.75 eV": 26, "1 eV": 26, "1.25 eV": 20, "1.5 eV": 17, "2 eV": 19, "3 eV": 19, "5 eV": 11}, "colour_CIELAB": {"L*": 76, "a*": -1, "b*": -2, "C*": 2}, "sunlight_absorbed_by_an_opaque_piece_percent": 48, "daylight_through_a_10_nm_film_percent": 21, "width_of_hyperbolic_range_eV": 0.0, "absorption_of_a_small_sphere_in_water_um2_per_um3": {"400 to 700 nm": 10, "700 to 1350 nm": 5.7}, "mean_interband_ε2_from_800_to_2500_nm": 24}, "ground_state": {"method": "r²SCAN", "program": "dft", "energy_above_hull_meV_per_atom": 36, "magnetic_order": "none"}, "notes_on_the_results": {"notes": ["The free electrons' plasma energy is 3.57 eV (3.4 along a, 4.0 along b and 3.3 along c). The plasmon is given for light polarised along b, where the crystal conducts best. That polarisation's ε₁ first rises through zero at 0.98 eV, but with an ε₂ of 28 that is too damped to count as a plasmon. The lowest zero that is sharp, or has little loss, is the plasmon at 17.23 eV.", "Up to 8 eV, the mean ε₂ of the transitions between bands has a local peak of 23 at 2.4 eV. For light polarised along b, the ε₂ of the transitions between bands is already over 1 at 0.3 eV, the lowest energy that is looked at, so no onset is given. A clear window, in which it stays under 1 just above the plasmon, is looked for only where the plasmon lies under 5 eV.", "The absorption of a small sphere of it in water has no strong, clear peak between 0.5 and 5 eV, but rises to 45 μm² per μm³ by 5 eV. The sphere's plasmon needs ε₁ near −3.5 and a small ε₂.", "From 4.33 eV to 5.20 eV, ε₁ is negative for one polarisation and positive for another, and that is the widest of several such stretches. But to count as hyperbolic it has to be larger in size than ε₂ in both, and no such range is 0.05 eV wide. Within that stretch it comes nearest at 4.66 eV, where ε is −1.8 + 14i along a, 1.8 + 11i along b and −2.1 + 14i along c."]}, "run_times": {"this_property": ["r²SCAN single point with independent-particle optics (11 atoms, 432 k-points, 166 bands, k·p interpolation between the k-points): 4.6 min on 4 vCPUs (Intel Xeon)."]}}